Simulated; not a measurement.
{"formula": "Ba2MgWO6", "space_group": "Fm-3m", "property": "point defect", "of": {"defect": "W vacancy"}, "method": {"name": "DD-RSH-CAM supercell at one k-point, with the atoms held where r²SCAN left them after a search in PBEsol, and corrected for its size", "program": "VASP 6.6.1, with our DFT code for the band gap and the permittivities, and pydefect 0.10.1 for the correction", "known_error": "This sort of defect wasn't checked systematically, but donors' levels deeper than 0.1 eV were 0.4 eV from measured ones on average, and anion vacancies' 0.2 eV."}, "notes": ["Only the nearest neighbours are listed, so longer bonds may be left out.", "The remaining notes are on the crystal's structure and ground state.", "In a wide-gap oxide of Ti, V, Nb, Ta, Mo or W, the gap in r²SCAN is typically 0 to 15% below the measured edge of absorption, by our tests."], "caution": "Some of these results are doubtful; see the notes after them.", "structure": {"cell": {"a": 8.113}, "sites": [["Ba", "8c", 0.25, 0.25, 0.25], ["Mg", "4a", 0, 0, 0], ["W", "4b", 0.5, 0.5, 0.5], ["O", "24e", 0.262, 0, 0]], "relaxed_in": "r²SCAN", "starting_structure": "a measured one from the Crystallography Open Database"}, "values": {"host_band_gap_eV": 5.53, "stable_charges": null, "transition_levels": [{"charges": "+4/+3", "above_valence_band_eV": 0.33, "below_conduction_band_eV": 5.2}, {"charges": "+3/+1", "above_valence_band_eV": null, "below_conduction_band_eV": null}, {"charges": "+1/-2", "above_valence_band_eV": null, "below_conduction_band_eV": null}, {"charges": "-2/-5", "above_valence_band_eV": 3.55, "below_conduction_band_eV": 1.97}, {"charges": "-5/-6", "above_valence_band_eV": 3.85, "below_conduction_band_eV": 1.68}]}, "ground_state": {"method": "r²SCAN", "program": "our DFT code", "energy_above_hull_meV_per_atom": 0, "magnetic_order": "none"}, "notes_on_the_results": {"notes": ["Charges from +4 to −6 were calculated, in a supercell of 60 atoms whose images lie 9.9 Å apart. There, at one mean-value k-point, away from Γ, VASP relaxed 79 defect structures with PBEsol, and then, with r²SCAN, the best at each charge that the defect held. A relaxation stops, often at its first step in the second functional, once it is predicted to gain under 4 meV more in the first or 8 meV in the second, and that gain is counted. One that runs out of steps may have up to 50 meV left. The size correction (after Kumagai and Oba) uses a static permittivity of 21.", "VASP then ran DD-RSH-CAM on twelve of the defect's structures and on the perfect cell, with the atoms held. Those are the states that were stable in r²SCAN or might become so, and the hybrid hasn't tested any other charge. The valence-band top is the perfect cell's highest level, moved by r²SCAN's step from its k-point to the true top, and the gap of 5.5 eV is DD-RSH-CAM's by our DFT code. These values leave out spin–orbit coupling, which narrows the ground state's gap by 0.03 eV. DD-RSH-CAM's share of exact exchange falls from 100% at short range to 24% at long range, which is the inverse of the crystal's electronic permittivity, and is half way between at 0.3 Å. Where a band edge is made of d levels whose shell isn't full, DD-RSH-CAM's gap can be far too wide: by 1 to 3 eV in the monoxides from MnO to NiO (Liu et al., 2020, J. Phys.: Condens. Matter 32, 015502). In our tests it is 0.7 eV too wide in TiO₂, whose shell is empty, and in LiCoO₂, whose cobalt has no moment, it is 6.5 eV where HSE06 gives 4.2.", "The study in r²SCAN has these doubts. The closed shell at a charge of +2 came out unstable beside a stable open one, from whose structure it wasn't started. So a lower form or spin of it may have been missed, and its energy and levels aren't settled. The closed shell at a charge of 0 came out unstable beside a stable open one, from whose structure it wasn't started. So a lower form or spin of it may have been missed, and its energy and levels aren't settled. That charge may be the lowest in mid-gap, so the energy there isn't settled. With the Fermi level at the conduction-band bottom, Mg on W's site and a distant vacancy of Mg together cost 4.6 eV less, so there this vacancy may turn into such a pair. By this method a hole also traps itself in the perfect crystal, by 0.46 eV, so no more than the rest of its depth binds it to the defect. The hybrid ran only on its structures, so a level beside a charge of +2 and 0 isn't settled here either.", "As the Fermi level rises through the gap, the defect's charge seems to go from +4 to +3, then +1, then −2, then −5, then −6. (+4/+3) lies 0.33 eV above the valence-band top and 5.20 eV below the conduction-band bottom. (+3/+1) isn't settled, and came out 2.34 eV above the valence-band top and 3.19 eV below the conduction-band bottom. It takes more than one electron at once (negative U), and there the charge +2 lies 1.46 eV higher. (+1/−2) isn't settled, and came out 2.88 eV above the valence-band top and 2.64 eV below the conduction-band bottom. It takes more than one electron at once (negative U), and there the charge 0 lies 0.20 eV higher and −1 lies 0.06 eV higher. (−2/−5) lies 3.55 eV above the valence-band top and 1.97 eV below the conduction-band bottom. It takes more than one electron at once (negative U), and there the charge −3 lies 0.21 eV higher and −4 lies 0.55 eV higher. (−5/−6) lies 3.85 eV above the valence-band top and 1.68 eV below the conduction-band bottom.", "Counting from the valence-band top, the study from r²SCAN's energies, in HSE06's gap of 4.3 eV, has (+4/+3) at 0.32 eV; (+3/+1) at 1.58 eV; (+1/−1) at 1.90 eV; (−1/−2) at 2.11 eV; (−2/−5) at 2.69 eV; (−5/−6) at 2.91 eV. That puts (+4/+3) 4.00 eV, (+3/+1) 2.74 eV, (+1/−1) 2.42 eV, (−1/−2) 2.21 eV, (−2/−5) 1.63 eV and (−5/−6) 1.41 eV below HSE06's conduction-band bottom. That study's energy at a charge of −5 isn't plain r²SCAN's, whose self-interaction tends to spread a carrier. The trapped hole's energy is taken from its orbital, as calculated in the same structure without that carrier. Not all of that study's levels are settled.", "At a charge of −6, its 6 nearest O (at first 1.93 Å away) move about 0.3 Å outwards. At a charge of −5, with one unpaired electron and 83% of the atoms' spin on one O, its 6 nearest O (at first 1.93 Å away) move about 0.3 Å outwards. At a charge of −2, one O atom nearby moves 1.6 Å towards the site, and then has 2 O at 1.48 Å. At a charge of +1, with one unpaired electron and 64% of the atoms' spin on one O, one O atom nearby moves 1.5 Å, and then has 2 O at 1.46 Å, while one other O atom moves 1.4 Å, and 5 atoms have between them formed 3 O–O bonds of 1.41 to 1.46 Å. At a charge of +3, with one unpaired electron and 81% of the atoms' spin on four O, one O atom nearby moves 1.5 Å, and then has 2 O at 1.42 Å, while one other O atom moves 1.5 Å, and 6 atoms have between them formed 4 O–O bonds of 1.42 Å.", "At a charge of +1, DD-RSH-CAM leaves a force of 2.6 eV/Å, net of any in the perfect cell, on an atom, so that state might gain up to some tenths of an eV by relaxing. With self-interaction taken out, the study in r²SCAN traps a hole 2.91 eV from the valence-band top, at a charge of −5. Methods can differ by half an eV or more on such a carrier, even on one structure.", "At a charge of −4 or above, the vacancy's holes can bond the anions around it in many ways. So further starting structures brought those anions together, or moved one towards the empty site. The most promising new structures, if any, were also relaxed in r²SCAN, and count where it finds them clearly lower. A still lower one isn't ruled out. At a charge of −6 the correction for the cell's size is 5.9 eV. It takes the charge as a point, and hasn't been tested here at so high a charge, so what rests on that state is less sure than usual.", "In the study in r²SCAN, the last hole at a charge of +4 is bound hardly more deeply, if at all, than one that traps itself in the perfect crystal, which gains 0.46 eV with its self-interaction avoided. So it may belong or pass to the host, and that charge may not be stable."]}, "run_times": {"this_property": ["Our DFT code, r²SCAN DFPT permittivity and Born charges with their ground state (10 atoms, 4×4×4 k-mesh, further k-points of its own for the field's response): 10 s on 4 vCPUs (AMD EPYC).", "Our DFT code, RPA@r²SCAN dielectric matrix at one q-point with its ground state (10 atoms, 4 k-points, 1,198 empty bands, 150 eV screening cutoff): 9 s on 16 vCPUs (AMD EPYC).", "Our DFT code, DD-RSH-CAM single point (10 atoms, 4×4×4 k-mesh): 16 s on 16 vCPUs (AMD EPYC).", "Our DFT code, HSE06 single point (10 atoms, 4×4×4 k-mesh): 11 s on 16 vCPUs (AMD EPYC).", "Our DFT code, r²SCAN single point with band energies (10 atoms, 5×5×5 k-mesh, bands at 4 k-points): 7 s on 4 vCPUs (Intel Xeon Platinum 8488C).", "Our DFT code, r²SCAN DFPT Γ-point phonons, permittivity and Born charges with their ground state (10 atoms, 4×4×4 k-mesh, further k-points of its own for the field's response): 27 s on 4 vCPUs (AMD EPYC).", "pydefect, finite-size charge corrections, 107 runs: 2 to 3 s each on 4 vCPUs, summing to 4.2 min.", "Its runs, timed or not, include those on the perfect crystal, and the semilocal search for the defect's structures."]}}